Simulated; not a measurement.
{"formula": "Hf4NbC4", "space_group": "I4/m", "property": "optical response and colour of a metal", "method": {"name": "r²SCAN", "program": "dft", "known_error": "In our tests on 21 metals, its reflectance near 633 nm missed the measured one by 4 percentage points in the median, but by 19 to 28 in copper, TiN and AuAl₂, and in an earlier test by 38 in VN."}, "notes": ["The spectrum is that of independent particles, without local fields or spin–orbit coupling. The free electrons' damping isn't calculated, but taken as 0.1 eV. The transitions between bands are smeared by 0.1 eV, and their lifetimes, which would smooth peaks and dips, are left out.", "A reflectance is a flat surface's at normal incidence, and the colour is that of its mirror reflection in daylight. They and ε are means over polarisations. The film is free-standing and has that mean ε, and the sunlight is AM1.5G. The sphere is far smaller than the wavelength, and a value for a range is a mean over photon energy. The dip is the lowest clear local minimum from 390 to 750 nm, and its place is only rough.", "The lowest plasmon is taken as the first energy at which ε₁ rises through zero with an ε₂ under 2, or under 5 if that zero is sharp. The strongest peak of energy loss can lie far higher. Over 8 eV ε₁ often grazes zero, so the plasmon can be many eV wide, and another zero could have counted. Its energy hasn't been tested against measurement."], "values": {"unscreened_plasma_energy_of_free_electrons_eV": 3.82, "least_unscreened_plasma_energy_over_polarisations_eV": 3.33, "polarisation_of_plasmon_and_onset": "across c", "lowest_plasmon_eV": 21.3, "interband_onset_eV": null, "reflectance_percent": {"450 nm": 39, "550 nm": 45, "633 nm": 48, "650 nm": 47}, "permittivity_at_633_nm": {"ε1": 3.8, "ε2": 17}, "dip_in_reflectance": {"wavelength_nm": 700, "reflectance_percent": 45}, "interband_ε2": {"0.5 eV": 44, "0.75 eV": 23, "1 eV": 24, "1.25 eV": 22, "1.5 eV": 15, "2 eV": 17, "3 eV": 10, "5 eV": 8.6}, "colour_CIELAB": {"L*": 73, "a*": 2, "b*": 8, "C*": 8}, "sunlight_absorbed_by_an_opaque_piece_percent": 50, "daylight_through_a_10_nm_film_percent": 33, "width_of_hyperbolic_range_eV": 0.0, "absorption_of_a_small_sphere_in_water_um2_per_um3": {"400 to 700 nm": 16, "700 to 1350 nm": 7.2}, "mean_interband_ε2_from_800_to_2500_nm": 24}, "structure": {"cell": {"a": 7.261, "c": 4.625}, "sites": [["Hf", "8h", 0.1907, 0.3912, 0], ["Nb", "2a", 0, 0, 0], ["C", "8h", 0.0963, 0.7048, 0]], "relaxed_in": "r²SCAN", "starting_structure": "a calculated one from the Alexandria database"}, "ground_state": {"method": "r²SCAN", "program": "dft", "energy_above_hull_meV_per_atom": 70, "magnetic_order": "none"}, "notes_on_the_results": {"notes": ["The free electrons' plasma energy is 3.82 eV (4.0 across c and 3.3 along c). The plasmon is given for light polarised across c, where the crystal conducts best. That polarisation's ε₁ first rises through zero at 1.46 eV, but with an ε₂ of 16 that is too damped to count as a plasmon. The lowest zero that is sharp, or has little loss, is the plasmon at 21.30 eV.", "For light polarised across c, the ε₂ of the transitions between bands is already over 1 at 0.3 eV, the lowest energy that is looked at, so no onset is given. A clear window, in which it stays under 1 just above the plasmon, is looked for only where the plasmon lies under 5 eV.", "At 633 nm, depending on the polarisation, it reflects 50% across c and 42% along c, a contrast of 8 points.", "The absorption of a small sphere of it in water has no strong, clear peak between 0.5 and 5 eV, but rises to 42 μm² per μm³ by 5 eV. The sphere's plasmon needs ε₁ near −3.5 and a small ε₂.", "From 6.83 eV to 8 eV, the highest that is looked at, ε₁ is negative for one polarisation and positive for another, and that is the widest of several such stretches. But to count as hyperbolic it has to be larger in size than ε₂ in both, and no such range is 0.05 eV wide. Within that stretch it comes nearest at 7.99 eV, where ε is −0.70 + 6.7i across c and 0.57 + 5.8i along c."]}, "run_times": {"this_property": ["r²SCAN single point with independent-particle optics (9 atoms, 500 k-points, 64 empty bands): 21 min on 4 vCPUs (AMD EPYC)."]}}